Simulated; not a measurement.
{"formula": "Y7IrS5", "space_group": "Cmc2_1", "property": "band gap", "method": {"name": "HSE06, without phonons or spin–orbit coupling", "program": "dft", "known_error": "In our tests HSE06 left no gap in two magnets that are measured to have one of about 1 eV or more."}, "notes": ["The calculation keeps the crystal's symmetry, so it could miss a gap that needs orbitals or charges to order, or atoms to pair."], "caution": "The crystal's structure or ground state is in some doubt; see the notes after the results.", "structure": {"cell": {"a": 3.858, "b": 12.922, "c": 23.509}, "sites": [["Y", "4a", 0, 0.041, 0], ["Y", "4a", 0, 0.1293, 0.2827], ["Y", "4a", 0, 0.1469, 0.7115], ["Y", "4a", 0, 0.2985, 0.0696], ["Y", "4a", 0, 0.3126, 0.9286], ["Y", "4a", 0, 0.3965, 0.3664], ["Y", "4a", 0, 0.4194, 0.6412], ["Ir", "4a", 0, 0.3054, 0.4881], ["S", "4a", 0, 0.043, 0.3887], ["S", "4a", 0, 0.0573, 0.6071], ["S", "4a", 0, 0.2165, 0.177], ["S", "4a", 0, 0.2335, 0.8194], ["S", "4a", 0, 0.4887, 0.2509]], "relaxed_in": "r²SCAN", "starting_structure": "a calculated one from the Alexandria database"}, "values": {"band_gap_eV": 0.0}, "ground_state": {"method": "r²SCAN", "program": "dft", "energy_above_hull_meV_per_atom": 2, "band_gap_eV": 0.0, "band_gap_with_spin_orbit_eV": 0.0, "magnetic_order": "ferromagnetic", "kind_of_order_is_decided_in_this_method": false}, "notes_on_the_results": {"notes": ["Neither spin has a gap at the Fermi level in HSE06.", "The remaining notes are on the crystal's structure and ground state.", "The magnetic order is undecided, since a rougher run with opposed spins, which are slight within the atomic spheres, ended near or below parallel spins and wasn't followed up. DFT often gives a metal weak moments that the real one lacks, so this one's may not be real."]}, "run_times": {"this_property": ["HSE06 single point with band energies (26 atoms, 20 k-points, bands at 9 k-points, spin-polarised): 3.4 min on 32 vCPUs (Intel Xeon).", "PBEsol+U single point (26 atoms, 12 k-points, spin-polarised): 30 s on 4 vCPUs (Intel Xeon).", "HSE06 single point (26 atoms, 20 k-points, spin-polarised): 82 s on 32 vCPUs (Intel Xeon).", "Together these used 2.6 vCPU-hours."]}}